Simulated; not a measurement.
{"formula": "CaY3Pt2", "space_group": "Pmc2_1", "property": "relaxed structure and formation energy", "method": {"name": "r²SCAN", "program": "dft", "known_error": "On alloys and other crystals with few anions or none in our tests, it missed measured formation enthalpies by 0.05 eV per atom and volumes by 1.5% on average. Its competing phases and elements may have used any of our builds. Put on one zero, their energies agreed within 0.13 meV per atom in nine of ten, but about one magnetic run in fifty ended in another state."}, "notes": ["A learned potential took the relaxation's first steps, and DFT finished it. No distortion of lower symmetry was looked for, except any that an order of spins or orbitals brings, so the crystal may be unstable against one.", "The values with spin–orbit coupling rest on a further run, with no atom moved. All the others leave it out.", "The hull is built from a list of measured and predicted phases of these elements, in the same method. Most of those were relaxed by a learned potential and then loosely by DFT, which in a few left the potential's cell as it was.", "In our tests the cohesive energies of 22 transition metals missed by 0.4 eV per atom on average, and a compound carries its elements' errors in proportion.", "The states at the Fermi level are averaged over about 0.1 eV.", "A label such as Y1 counts that element's sites, in the structure's order.", "The formation energy is relative to fcc Ca, hcp Y (ferromagnetic in r²SCAN, unlike the real metal; the moments lower that metal by about 40 meV per Y atom) and fcc Pt.", "Our list of phases has no other structure of this formula, so none was compared."], "values": {"formation_energy_eV_per_atom": -0.943, "energy_above_hull_meV_per_atom": 19, "cohesive_energy_eV_per_atom": 5.24, "band_gap_eV": 0.0, "states_at_fermi_level_per_eV_per_atom": 0.97, "unenhanced_sommerfeld_coefficient_mJ_per_K2_per_mol_of_atoms": 2.3, "density_g_per_cm3": 7.59, "volume_Å3_per_atom": 25.43, "magnetic_order": "none", "formation_energy_with_spin_orbit_eV_per_atom": -0.933, "band_gap_with_spin_orbit_eV": 0.0, "states_at_fermi_level_with_spin_orbit_per_eV_per_atom": 1.06, "dimensions_of_bonding": 3, "is_polar": true, "nearest_neighbours_Å": {"Y–Pt": 2.85, "Ca–Pt": 2.94}, "neighbours": {"Ca": "5 Pt (1 at 2.94, 2 at 3.16 and 2 at 3.65 Å) and 8 Y at 3.46 to 3.81 Å", "Y1": "4 Pt (1 at 2.85, 1 at 2.88 and 2 at 2.91 Å), 6 Y (2 at 3.43, 2 at 3.48 and 2 at 3.55 Å) and 2 Ca at 3.46 and 3.76 Å", "Y2": "4 Pt (1 at 2.85, 2 at 2.96 and 1 at 3.05 Å), 3 Y (1 at 3.44 and 2 at 3.48 Å) and 4 Ca (2 at 3.47 and 2 at 3.53 Å)", "Y3": "5 Pt (1 at 2.85, 2 at 3.13 and 2 at 3.56 Å) and 5 Y (2 at 3.43, 1 at 3.44 and 2 at 3.55 Å)", "Pt1": "8 Y (6 at 2.85 to 3.13 and 2 at 3.56 Å) and 1 Ca at 2.94 Å", "Pt2": "5 Y (2 at 2.85, 2 at 2.91 and 1 at 3.05 Å) and 4 Ca (2 at 3.16 and 2 at 3.65 Å)"}, "shortest_distances_of_other_pairs_Å": {"Ca–Ca": 3.91}, "lowest_mixture_of_other_formulas": [{"formula": "Y2Pt", "space_group": "Pnma", "share_of_atoms": 0.5, "formation_energy_eV_per_atom": -0.998, "structure_is_from": "the Materials Project"}, {"formula": "Y5Pt3", "space_group": "P4/ncc", "share_of_atoms": 0.267, "formation_energy_eV_per_atom": -1.088, "structure_is_from": "Alexandria"}, {"formula": "Ca5Pt2", "space_group": "C2/c", "share_of_atoms": 0.233, "formation_energy_eV_per_atom": -0.738, "structure_is_from": "the Materials Project"}], "energy_above_that_mixture_meV_per_atom": 19}, "structure": {"cell": {"a": 4.787, "b": 8.781, "c": 7.259}, "sites": [["Ca", "2a", 0, 0.083, 0], ["Y", "2a", 0, 0.3318, 0.3688], ["Y", "2b", 0.5, 0.1718, 0.6585], ["Y", "2b", 0.5, 0.4202, 0.0247], ["Pt", "2a", 0, 0.3523, 0.7603], ["Pt", "2b", 0.5, 0.1641, 0.2665]], "relaxed_in": "r²SCAN", "before_relaxation": {"source": "a calculated one from the Alexandria database", "space_group": "Pmc2_1", "cell": {"a": 4.774, "b": 8.833, "c": 7.305}, "sites": [["Ca", "2a", 0, 0.0816, 0], ["Y", "2a", 0, 0.3301, 0.3701], ["Y", "2b", 0.5, 0.174, 0.6603], ["Y", "2b", 0.5, 0.4204, 0.0279], ["Pt", "2a", 0, 0.3543, 0.7625], ["Pt", "2b", 0.5, 0.1603, 0.2677]]}}, "notes_on_the_results": {"notes": ["The relaxed crystal is itself among the listed phases, one from Alexandria.", "No lower state came from starting with parallel or opposed spins."]}, "run_times": {"relaxation_and_ground_state": ["The learned potential PET-MAD, first guess at the structure, which DFT may not use (12 atoms): 14 s on 4 vCPUs (AMD EPYC).", "r²SCAN single point, 14 runs (12 atoms): from 22 s (108 k-points, light settings) to 53 s (108 k-points, spin-polarised, light settings) on 4 vCPUs (AMD EPYC), summing to 10 min.", "r²SCAN single point, 8 runs (12 atoms, 108 k-points, spin-polarised, light settings): 12 to 21 s each on 16 vCPUs (AMD EPYC), summing to 2.2 min.", "r²SCAN relaxation (12 atoms, 144 k-points, 5 steps): 23 s on 16 vCPUs (AMD EPYC).", "r²SCAN single point with band energies (12 atoms, 144 k-points, bands at 162 k-points): 23 s on 16 vCPUs (AMD EPYC).", "r²SCAN single point with density of states (12 atoms, 72 k-points, 576-point k-mesh for the density of states): 23 s on 16 vCPUs (AMD EPYC).", "r²SCAN+SOC single point with density of states (12 atoms, 72 k-points, 576-point k-mesh for the density of states): 67 s on 16 vCPUs (AMD EPYC).", "Together these used 1.9 vCPU-hours."]}}